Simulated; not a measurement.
{"formula": "Y4Ir3Ge", "space_group": "Pmm2", "property": "Bader charges", "method": {"name": "r²SCAN, with Bader's analysis of the density", "program": "our DFT code", "known_error": "In our tests on over 100 crystals, our DFT code's and VASP's mean charges of an element differed by 0.01 e in the median, and by about 0.3 e at most, in perchlorates, where our DFT code's match a calculation with all the electrons."}, "notes": ["Sites are numbered by element in the order of the structure's list, and are given only where an element's atoms differ by 0.05 e or more.", "A Bader charge is not an oxidation state: in a salt it's usually smaller, and in an alloy it also counts how the atoms share the space.", "Our own script averages the atoms' charges, and gives any maximum of the density on a bond between two like atoms of a non-metal or metalloid to those atoms.", "Electrons between the atoms, as in an electride, count as an atom's unless the density has a maximum there.", "The values leave out spin–orbit coupling."], "structure": {"cell": {"a": 3.972, "b": 4.168, "c": 10.572}, "sites": [["Y", "1a", 0, 0, 0], ["Y", "1b", 0, 0.5, 0.2929], ["Y", "1c", 0.5, 0, 0.5005], ["Y", "1d", 0.5, 0.5, 0.7811], ["Ir", "1a", 0, 0, 0.7274], ["Ir", "1b", 0, 0.5, 0.5673], ["Ir", "1c", 0.5, 0, 0.215], ["Ge", "1d", 0.5, 0.5, 0.073]], "relaxed_in": "r²SCAN", "starting_structure": "a calculated one from the Alexandria database"}, "values": {"mean_charges_e": {"Y": 1.67, "Ir": -1.84, "Ge": -1.16}, "charges_of_unlike_sites_e": {"Ir1": -1.8, "Ir2": -1.76, "Ir3": -1.94}, "mean_basin_volumes_Å3": {"Y": 15.5, "Ir": 29.2, "Ge": 25.3}}, "ground_state": {"method": "r²SCAN", "program": "our DFT code", "energy_above_hull_meV_per_atom": 42, "magnetic_order": "none"}, "run_times": {"this_property": ["Our DFT code, r²SCAN single point with Bader charges (8 atoms, 528 k-points): 43 s on 4 vCPUs (AMD EPYC)."]}}